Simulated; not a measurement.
{"formula": "Ag3Zn2Ga6", "space_group": "R-3m", "property": "orbital make-up of the electronic states", "method": {"name": "r²SCAN, with Löwdin's projections of the states", "program": "our DFT code", "known_error": "In our tests on 61 crystals, our DFT code and VASP agreed within 0.05 eV on a centre and 1 point on a share nine times in ten, but another choice of orbitals often changes a share by 10 to 60% of itself, and typically moves a centre by 0.1 eV, or by 0.3 for an early metal's d and 0.7 for a metal's p."}, "notes": ["Our DFT code projects the states on free atoms' orbitals, made orthogonal by Löwdin's method, and our own script averages over energy, so counts and shares are approximate.", "A shell's centre is the mean energy of the middle 80% of its filled states, over all its element's atoms, and its marks are the means around their 10% and 90% points. Its count includes its share of the bonds, so a formally empty shell has one too.", "In our tests against measurement (in arXiv:1505.05245 and arXiv:2007.11150), r²SCAN put the d states of Zn and Cd 1.6 to 3.2 eV too high.", "Energies are from the Fermi level, and states are counted down to −12 eV, or −17 for Zn 3d, Ga 4s and Ga 4p. A shell may have gaps between its marks, so its centre is a mean and needn't be a level. Weight in a distant band can pull a mark far out, and the centre too.", "Densities of states are of both spins, and are converged to about 5%, except beside narrow peaks and in dips. Those at the Fermi level are averaged over about 0.1 eV, so beside a steep edge they take in its tail.", "The rest of the states lies in shells that aren't named, such as most elements' outer s, or in no orbital, as between the atoms. Most metals' empty p shells aren't projected on, so their neighbours' counts and shares take in part of that weight."], "structure": {"cell": {"a": 3.028, "c": 69.784}, "sites": [["Ag", "3a", 0, 0, 0], ["Ag", "6c", 0, 0, 0.2704], ["Zn", "6c", 0, 0, 0.4564], ["Ga", "6c", 0, 0, 0.0939], ["Ga", "6c", 0, 0, 0.1815], ["Ga", "6c", 0, 0, 0.3648]], "relaxed_in": "r²SCAN", "starting_structure": "a calculated one from the Alexandria database"}, "values": {"filled_shells": {"Ag 4d": {"electrons_per_atom": 9.8, "centre_eV": -5.27, "lower_mark_eV": -6.4, "upper_mark_eV": -4.0}, "Zn 3d": {"electrons_per_atom": 9.9, "centre_eV": -7.92, "lower_mark_eV": -8.3, "upper_mark_eV": -7.5}, "Ga 4s": {"electrons_per_atom": 1.3, "centre_eV": -5.95, "lower_mark_eV": -10.0, "upper_mark_eV": -1.3}, "Ga 4p": {"electrons_per_atom": 2.3, "centre_eV": -4.06, "lower_mark_eV": -8.8, "upper_mark_eV": -0.7}}, "states_at_the_fermi_level_per_eV_per_atom": 0.3, "mean_states_per_eV_per_atom_in_ranges_from_the_fermi_level": {"−1.5 to 0 eV": 0.32, "−0.3 to 0 eV": 0.31, "0 to 0.3 eV": 0.29, "0 to 1.5 eV": 0.3}, "shares_at_the_fermi_level_percent": {"Ga 4p": 58, "Ga 4s": 19, "Ag 4d": 6, "Zn 3d": 1, "the rest": 17}, "states_at_the_fermi_level_per_eV_per_atom_of_its_element": {"Ag 4d": 0.065, "Zn 3d": 0.01, "Ga 4s": 0.1, "Ga 4p": 0.32}}, "ground_state": {"method": "r²SCAN", "program": "our DFT code", "energy_above_hull_meV_per_atom": 90, "magnetic_order": "none"}, "notes_on_the_results": {"notes": ["Within 1.5 eV of the Fermi level the density of states, per eV and atom and averaged over about 0.1 eV, is highest (0.35) at +1.00 eV. Within 1.5 eV of the Fermi level it is lowest (0.28) at +0.55 eV."]}, "run_times": {"this_property": ["Our DFT code, r²SCAN single point with density of states (11 atoms, 13×13×13 k-mesh, 25×25×25 k-mesh for the density of states): 1.9 min on 16 vCPUs (AMD EPYC)."]}}